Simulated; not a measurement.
{"material": "amorphous Y₀.₆Er₀.₄O₁.₅ on 4H-SiC", "family": "amorphous insulators on GaN and silicon carbide", "design": {"channel": "4H-SiC", "host": "Y", "guest": "Er", "share": 0.4, "nitrogen": 0}, "what": "one periodic stack of partly crystallised Y₀.₆Er₀.₄O₁.₅ and 4H-SiC(0001), with two interfaces", "formula": "Er15Y23C120H24O69Si120", "method": "Quenched from the melt with the learned potential PET-MAD, and partly relaxed in r²SCAN (our DFT code) with the channel's inner planes held. The barriers use this stack's line-up, HSE06 edges for the channel, and dielectric-dependent PBE0 edges for the vibrating glass. The channel is two mirrored halves, whose backs are capped with hydrogen and face each other across a gap.", "check_against_measurements": {"summary": "Barriers for holes were compared with 18 photoemission values from three groups, mostly of simple oxides on GaN. A change of insulator within one group's values was 0.63 eV off, against 1.03 eV for predicting no change, but among the metal oxides alone it was hardly better than predicting no change. Barriers for electrons failed the same check (1.6 eV off, no better than no change), and oxynitrides, the interface's own dipole and the other properties are unchecked.", "properties": {"barrier for holes": {"bar": "missed, with an error in a change of 0.63 eV, where 0.5 was allowed and predicting no change gives 1.03", "least_change_taken_as_resolved": "0.65 eV"}}, "failed": {"barrier for electrons": "an error in a change of 1.63 eV, against a bar of 0.50 and 1.60 for predicting no change"}}, "known_limit": "Against 12 measured cases on GaN and SiC, ten of this method's conduction edges were within about 0.8 eV, as often high as low. MgO's was about 3 eV too low, and that of an oxide of Al and Ti 1.5 eV too high. So a change in the barrier for electrons between insulators was no better than predicting none. Where our DFT code holds a lanthanide's 4f shell in the core, it uses pslibrary's PAW files with an added f projector. That projector was set by agreement with VASP, so a repeat in VASP isn't wholly independent.", "caveats": ["The learned potential treated Er as Y. DFT has Er with its 4f shell in the core, so the edges leave out any 4f levels.", "By our own rule, a cell is partly crystallised if its cations' strongest Bragg peak is over half a perfect crystal's. Glassy ones have 0.15 to 0.4 of it, and some lie between.", "The hybrid's gaps of these glasses can miss those of real films by about 2 eV either way. Silica's is 9.9 eV against a measured 8.9 (Afanas'ev and Stesmans, 2000), and MgO's barriers on GaN are 2.3 eV for holes and 0.1 for electrons, against a measured 1.2 and 2.8 (Supardan and colleagues, 2019)."], "quench_ps": 13.8, "partly_crystallised": true, "strongest_bragg_peak_of_the_cations": 0.644, "barriers_ev": {"electrons": 0.24, "holes": 2.231}, "r2scan_gap_at_one_k_point_ev": 1.862, "largest_force_left_ev_angstrom": 0.112, "structure_from_learned_potential": {"lattice_angstrom": [[9.228, 5.328, 0.0], [-9.228, 5.328, 0.0], [0.0, 0.0, 47.84]], "sites_fractional": [["Si", 0.0018, 0.5072, 0.574], ["Si", 0.174, 0.8434, 0.5727], ["Si", 0.9983, 0.0022, 0.5749], ["Si", 0.1672, 0.3359, 0.5651], ["Si", 0.332, 0.6704, 0.5741], ["Si", 0.3353, 0.1744, 0.5736], ["Si", 0.5059, 0.5033, 0.5735], ["Si", 0.6679, 0.8333, 0.5728], ["Si", 0.5025, 0.0019, 0.5737], ["Si", 0.6649, 0.3338, 0.5733], ["Si", 0.841, 0.6733, 0.5727], ["Si", 0.8335, 0.1679, 0.5741], ["C", 0.1674, 0.6707, 0.56], ["C", 0.3392, 0.009, 0.5598], ["C", 0.166, 0.1679, 0.5598], ["C", 0.3362, 0.5034, 0.5605], ["C", 0.5001, 0.8339, 0.56], ["C", 0.5006, 0.3368, 0.5595], ["C", 0.6701, 0.6682, 0.5596], ["C", 0.8338, 0.0026, 0.5602], ["C", 0.6688, 0.1685, 0.5601], ["C", 0.8343, 0.5018, 0.56], ["C", 0.005, 0.8406, 0.5597], ["C", 0.0002, 0.3376, 0.5604], ["Si", 0.1666, 0.6678, 0.5206], ["Si", 0.3349, 0.0019, 0.5205], ["Si", 0.1663, 0.1656, 0.5197], ["Si", 0.3348, 0.5014, 0.5198], ["Si", 0.4999, 0.8338, 0.5206], ["Si", 0.5005, 0.3338, 0.5203], ["Si", 0.6675, 0.6667, 0.5203], ["Si", 0.8328, 1.0, 0.5207], ["Si", 0.6666, 0.1663, 0.5207], ["Si", 0.8335, 0.5005, 0.5206], ["Si", 0.0005, 0.8346, 0.5205], ["Si", 0.9989, 0.3339, 0.5198], ["C", 0.1667, 0.5, 0.5072], ["C", 0.3333, 0.8333, 0.5072], ["C", 0.1667, 1.0, 0.5072], ["C", 0.3333, 0.3333, 0.5072], ["C", 0.5, 0.6667, 0.5072], ["C", 0.5, 0.1667, 0.5072], ["C", 0.6667, 0.5, 0.5072], ["C", 0.8333, 0.8333, 0.5072], ["C", 0.6667, 1.0, 0.5072], ["C", 0.8333, 0.3333, 0.5072], ["C", 0.0, 0.6667, 0.5072], ["C", 0.0, 0.1667, 0.5072], ["Si", 0.1667, 0.5, 0.4676], ["Si", 0.3333, 0.8333, 0.4676], ["Si", 0.1667, 1.0, 0.4676], ["Si", 0.3333, 0.3333, 0.4676], ["Si", 0.5, 0.6667, 0.4676], ["Si", 0.5, 0.1667, 0.4676], ["Si", 0.6667, 0.5, 0.4676], ["Si", 0.8333, 0.8333, 0.4676], ["Si", 0.6667, 1.0, 0.4676], ["Si", 0.8333, 0.3333, 0.4676], ["Si", 0.0, 0.6667, 0.4676], ["Si", 0.0, 0.1667, 0.4676], ["C", 0.1667, 0.6667, 0.4544], ["C", 0.3333, 0.0, 0.4544], ["C", 0.1667, 0.1667, 0.4544], ["C", 0.3333, 0.5, 0.4544], ["C", 0.5, 0.8333, 0.4544], ["C", 0.5, 0.3333, 0.4544], ["C", 0.6667, 0.6667, 0.4544], ["C", 0.8333, 0.0, 0.4544], ["C", 0.6667, 0.1667, 0.4544], ["C", 0.8333, 0.5, 0.4544], ["C", 0.0, 0.8333, 0.4544], ["C", 0.0, 0.3333, 0.4544], ["Si", 0.1667, 0.6667, 0.4149], ["Si", 0.3333, 0.0, 0.4149], ["Si", 0.1667, 0.1667, 0.4149], ["Si", 0.3333, 0.5, 0.4149], ["Si", 0.5, 0.8333, 0.4149], ["Si", 0.5, 0.3333, 0.4149], ["Si", 0.6667, 0.6667, 0.4149], ["Si", 0.8333, 0.0, 0.4149], ["Si", 0.6667, 0.1667, 0.4149], ["Si", 0.8333, 0.5, 0.4149], ["Si", 0.0, 0.8333, 0.4149], ["Si", 0.0, 0.3333, 0.4149], ["C", 1.0, 0.5, 0.4019], ["C", 0.1667, 0.8333, 0.4019], ["C", 0.0, 0.0, 0.4019], ["C", 0.1667, 0.3333, 0.4019], ["C", 0.3333, 0.6667, 0.4019], ["C", 0.3333, 0.1667, 0.4019], ["C", 0.5, 0.5, 0.4019], ["C", 0.6667, 0.8333, 0.4019], ["C", 0.5, 1.0, 0.4019], ["C", 0.6667, 0.3333, 0.4019], ["C", 0.8333, 0.6667, 0.4019], ["C", 0.8333, 0.1667, 0.4019], ["Si", 1.0, 0.5, 0.3623], ["Si", 0.1667, 0.8333, 0.3623], ["Si", 0.0, 0.0, 0.3623], ["Si", 0.1667, 0.3333, 0.3623], ["Si", 0.3333, 0.6667, 0.3623], ["Si", 0.3333, 0.1667, 0.3623], ["Si", 0.5, 0.5, 0.3623], ["Si", 0.6667, 0.8333, 0.3623], ["Si", 0.5, 1.0, 0.3623], ["Si", 0.6667, 0.3333, 0.3623], ["Si", 0.8333, 0.6667, 0.3623], ["Si", 0.8333, 0.1667, 0.3623], ["C", 0.1667, 0.6667, 0.3491], ["C", 0.3333, 0.0, 0.3491], ["C", 0.1667, 0.1667, 0.3491], ["C", 0.3333, 0.5, 0.3491], ["C", 0.5, 0.8333, 0.3491], ["C", 0.5, 0.3333, 0.3491], ["C", 0.6667, 0.6667, 0.3491], ["C", 0.8333, 0.0, 0.3491], ["C", 0.6667, 0.1667, 0.3491], ["C", 0.8333, 0.5, 0.3491], ["C", 0.0, 0.8333, 0.3491], ["C", 0.0, 0.3333, 0.3491], ["H", 0.1667, 0.6667, 0.3268], ["H", 0.3333, 0.0, 0.3268], ["H", 0.1667, 0.1667, 0.3268], ["H", 0.3333, 0.5, 0.3268], ["H", 0.5, 0.8333, 0.3268], ["H", 0.5, 0.3333, 0.3268], ["H", 0.6667, 0.6667, 0.3268], ["H", 0.8333, 0.0, 0.3268], ["H", 0.6667, 0.1667, 0.3268], ["H", 0.8333, 0.5, 0.3268], ["H", 0.0, 0.8333, 0.3268], ["H", 0.0, 0.3333, 0.3268], ["Si", 0.9998, 0.4986, 0.9998], ["Si", 0.1601, 0.8353, 0.0018], ["Si", 0.9964, 0.9996, 0.0004], ["Si", 0.1654, 0.3286, 0.999], ["Si", 0.3282, 0.6641, 0.999], ["Si", 0.3339, 0.1678, 0.999], ["Si", 0.4969, 0.4998, 0.9995], ["Si", 0.6646, 0.8361, 0.9991], ["Si", 0.4937, 0.9992, 0.9996], ["Si", 0.6688, 0.3375, 0.9997], ["Si", 0.8341, 0.6688, 0.0009], ["Si", 0.8323, 0.1685, 0.9986], ["C", 0.1648, 0.667, 0.0129], ["C", 0.3312, 0.0015, 0.0134], ["C", 0.1663, 0.1651, 0.0129], ["C", 0.3299, 0.4989, 0.0124], ["C", 0.4963, 0.8321, 0.0121], ["C", 0.4998, 0.3346, 0.0126], ["C", 0.6643, 0.6683, 0.0123], ["C", 0.83, 0.0012, 0.0127], ["C", 0.664, 0.1667, 0.0121], ["C", 0.8348, 0.5014, 0.0133], ["C", 0.9955, 0.8349, 0.0147], ["C", 0.0001, 0.3322, 0.0125], ["Si", 0.1665, 0.6664, 0.0525], ["Si", 0.3334, 0.0009, 0.0527], ["Si", 0.1668, 0.1665, 0.0524], ["Si", 0.3325, 0.4998, 0.0523], ["Si", 0.4994, 0.833, 0.0522], ["Si", 0.4999, 0.3334, 0.0523], ["Si", 0.6662, 0.6672, 0.0523], ["Si", 0.8325, 0.0002, 0.0523], ["Si", 0.6662, 0.1666, 0.0521], ["Si", 0.8338, 0.5002, 0.0526], ["Si", 0.9991, 0.8337, 0.0533], ["Si", 0.0, 0.3329, 0.0522], ["C", 0.1667, 0.5, 0.0657], ["C", 0.3333, 0.8333, 0.0657], ["C", 0.1667, 1.0, 0.0657], ["C", 0.3333, 0.3333, 0.0657], ["C", 0.5, 0.6667, 0.0657], ["C", 0.5, 0.1667, 0.0657], ["C", 0.6667, 0.5, 0.0657], ["C", 0.8333, 0.8333, 0.0657], ["C", 0.6667, 1.0, 0.0657], ["C", 0.8333, 0.3333, 0.0657], ["C", 0.0, 0.6667, 0.0657], ["C", 0.0, 0.1667, 0.0657], ["Si", 0.1667, 0.5, 0.1053], ["Si", 0.3333, 0.8333, 0.1053], ["Si", 0.1667, 1.0, 0.1053], ["Si", 0.3333, 0.3333, 0.1053], ["Si", 0.5, 0.6667, 0.1053], ["Si", 0.5, 0.1667, 0.1053], ["Si", 0.6667, 0.5, 0.1053], ["Si", 0.8333, 0.8333, 0.1053], ["Si", 0.6667, 1.0, 0.1053], ["Si", 0.8333, 0.3333, 0.1053], ["Si", 0.0, 0.6667, 0.1053], ["Si", 0.0, 0.1667, 0.1053], ["C", 0.1667, 0.6667, 0.1184], ["C", 0.3333, 0.0, 0.1184], ["C", 0.1667, 0.1667, 0.1184], ["C", 0.3333, 0.5, 0.1184], ["C", 0.5, 0.8333, 0.1184], ["C", 0.5, 0.3333, 0.1184], ["C", 0.6667, 0.6667, 0.1184], ["C", 0.8333, 0.0, 0.1184], ["C", 0.6667, 0.1667, 0.1184], ["C", 0.8333, 0.5, 0.1184], ["C", 0.0, 0.8333, 0.1184], ["C", 0.0, 0.3333, 0.1184], ["Si", 0.1667, 0.6667, 0.1579], ["Si", 0.3333, 0.0, 0.1579], ["Si", 0.1667, 0.1667, 0.1579], ["Si", 0.3333, 0.5, 0.1579], ["Si", 0.5, 0.8333, 0.1579], ["Si", 0.5, 0.3333, 0.1579], ["Si", 0.6667, 0.6667, 0.1579], ["Si", 0.8333, 0.0, 0.1579], ["Si", 0.6667, 0.1667, 0.1579], ["Si", 0.8333, 0.5, 0.1579], ["Si", 0.0, 0.8333, 0.1579], ["Si", 0.0, 0.3333, 0.1579], ["C", 1.0, 0.5, 0.1709], ["C", 0.1667, 0.8333, 0.1709], ["C", 0.0, 0.0, 0.1709], ["C", 0.1667, 0.3333, 0.1709], ["C", 0.3333, 0.6667, 0.1709], ["C", 0.3333, 0.1667, 0.1709], ["C", 0.5, 0.5, 0.1709], ["C", 0.6667, 0.8333, 0.1709], ["C", 0.5, 1.0, 0.1709], ["C", 0.6667, 0.3333, 0.1709], ["C", 0.8333, 0.6667, 0.1709], ["C", 0.8333, 0.1667, 0.1709], ["Si", 1.0, 0.5, 0.2105], ["Si", 0.1667, 0.8333, 0.2105], ["Si", 0.0, 0.0, 0.2105], ["Si", 0.1667, 0.3333, 0.2105], ["Si", 0.3333, 0.6667, 0.2105], ["Si", 0.3333, 0.1667, 0.2105], ["Si", 0.5, 0.5, 0.2105], ["Si", 0.6667, 0.8333, 0.2105], ["Si", 0.5, 1.0, 0.2105], ["Si", 0.6667, 0.3333, 0.2105], ["Si", 0.8333, 0.6667, 0.2105], ["Si", 0.8333, 0.1667, 0.2105], ["C", 0.1667, 0.6667, 0.2237], ["C", 0.3333, 0.0, 0.2237], ["C", 0.1667, 0.1667, 0.2237], ["C", 0.3333, 0.5, 0.2237], ["C", 0.5, 0.8333, 0.2237], ["C", 0.5, 0.3333, 0.2237], ["C", 0.6667, 0.6667, 0.2237], ["C", 0.8333, 0.0, 0.2237], ["C", 0.6667, 0.1667, 0.2237], ["C", 0.8333, 0.5, 0.2237], ["C", 0.0, 0.8333, 0.2237], ["C", 0.0, 0.3333, 0.2237], ["H", 0.1667, 0.6667, 0.2461], ["H", 0.3333, 0.0, 0.2461], ["H", 0.1667, 0.1667, 0.2461], ["H", 0.3333, 0.5, 0.2461], ["H", 0.5, 0.8333, 0.2461], ["H", 0.5, 0.3333, 0.2461], ["H", 0.6667, 0.6667, 0.2461], ["H", 0.8333, 0.0, 0.2461], ["H", 0.6667, 0.1667, 0.2461], ["H", 0.8333, 0.5, 0.2461], ["H", 0.0, 0.8333, 0.2461], ["H", 0.0, 0.3333, 0.2461], ["O", 0.9898, 0.9965, 0.9663], ["O", 0.2504, 0.51, 0.8525], ["Er", 0.2817, 0.8768, 0.8134], ["O", 0.4677, 0.9368, 0.6681], ["O", 0.4429, 0.5903, 0.6599], ["O", 0.4549, 0.8304, 0.913], ["Y", 0.7401, 0.9779, 0.7645], ["O", 0.4919, 0.3765, 0.8532], ["Y", 0.2855, 0.6797, 0.8803], ["O", 0.0918, 0.6049, 0.6774], ["O", 0.3276, 0.6637, 0.6076], ["O", 0.1135, 0.624, 0.9127], ["O", 0.4458, 0.0847, 0.7144], ["Y", 0.864, 0.5861, 0.7002], ["O", 0.2608, 0.8739, 0.7609], ["O", 0.1225, 0.2909, 0.6553], ["O", 0.5007, 0.9933, 0.6079], ["Y", 0.0509, 0.7051, 0.6371], ["O", 0.0102, 0.0344, 0.764], ["O", 0.9425, 0.3781, 0.7981], ["O", 0.1473, 0.8397, 0.9684], ["O", 0.063, 0.3697, 0.7311], ["O", 0.6821, 0.355, 0.9656], ["Y", 0.324, 0.6892, 0.7609], ["Er", 0.9316, 0.5801, 0.8086], ["O", 0.0687, 0.2447, 0.9028], ["O", 0.3236, 0.5176, 0.9074], ["O", 0.7412, 0.3504, 0.7135], ["O", 0.0521, 0.8979, 0.9134], ["O", 0.1871, 0.9021, 0.6606], ["Y", 0.4601, 0.3107, 0.8088], ["O", 0.7997, 0.1891, 0.6638], ["Y", 0.7059, 0.4014, 0.8648], ["Er", 0.2764, 0.8195, 0.9395], ["Y", 0.7282, 0.1949, 0.8136], ["O", 0.4787, 0.9872, 0.965], ["O", 0.8429, 0.6742, 0.9669], ["Y", 0.4993, 0.8113, 0.635], ["O", 0.999, 0.0167, 0.6083], ["Er", 0.1597, 0.127, 0.9345], ["Y", 0.6469, 0.095, 0.6969], ["O", 0.2175, 0.2532, 0.8203], ["O", 0.3456, 0.684, 0.7148], ["O", 0.5129, 0.872, 0.777], ["Y", 0.885, 0.3785, 0.7505], ["O", 0.6805, 0.937, 0.7206], ["Y", 0.3708, 0.0539, 0.6374], ["Y", 0.8853, 0.1072, 0.8755], ["Y", 0.1651, 0.4378, 0.8117], ["O", 0.8576, 0.6858, 0.6065], ["Y", 0.0433, 0.8381, 0.7568], ["O", 0.6543, 0.3237, 0.6069], ["O", 0.9925, 0.9991, 0.857], ["O", 0.7724, 0.224, 0.8584], ["Er", 0.8161, 0.3521, 0.6353], ["O", 0.7093, 0.1643, 0.7636], ["O", 0.8456, 0.183, 0.608], ["O", 0.663, 0.8434, 0.9637], ["O", 0.3262, 0.1892, 0.6074], ["Er", 0.5716, 0.7232, 0.6977], ["O", 0.4071, 0.2547, 0.7607], ["O", 0.1657, 0.315, 0.9646], ["O", 0.8974, 0.6108, 0.8552], ["O", 0.8289, 0.1696, 0.9645], ["O", 0.9979, 0.5084, 0.6082], ["Y", 0.2094, 0.2828, 0.7492], ["O", 0.915, 0.597, 0.7622], ["Er", 0.183, 0.4626, 0.6909], ["O", 0.0605, 0.8469, 0.8085], ["O", 0.825, 0.0511, 0.8093], ["Er", 0.8649, 0.532, 0.937], ["Er", 0.4668, 0.0798, 0.7593], ["O", 0.187, 0.6521, 0.8017], ["Y", 0.9136, 0.0867, 0.6426], ["O", 0.3438, 0.2416, 0.9074], ["Er", 0.0235, 0.0414, 0.812], ["Y", 0.66, 0.0315, 0.937], ["Y", 0.0414, 0.8308, 0.8696], ["Er", 0.5003, 0.659, 0.9341], ["O", 0.0422, 0.7963, 0.7141], ["O", 0.6764, 0.6126, 0.9206], ["O", 0.7092, 0.3643, 0.9099], ["Y", 0.3416, 0.3617, 0.6403], ["O", 0.4473, 0.2636, 0.663], ["O", 0.7172, 0.8467, 0.6609], ["O", 0.6685, 0.8234, 0.6067], ["O", 0.4896, 0.4986, 0.9654], ["O", 0.3202, 0.6594, 0.9638], ["Er", 0.1213, 0.4284, 0.9328], ["Y", 0.497, 0.3268, 0.7071], ["O", 0.8233, 0.561, 0.6555], ["O", 0.2982, 0.4779, 0.7752], ["Y", 0.2571, 0.8395, 0.6973], ["O", 0.0021, 0.4929, 0.9652], ["O", 0.3116, 0.361, 0.7102], ["Y", 0.6915, 0.6543, 0.6364], ["O", 0.1921, 0.8604, 0.6061], ["O", 0.2459, 0.8396, 0.8582], ["O", 0.4653, 0.106, 0.8075], ["O", 0.5086, 0.5058, 0.6075], ["Er", 0.5241, 0.3542, 0.9354], ["O", 0.7763, 0.9649, 0.9094], ["Er", 0.2958, 0.3475, 0.8731], ["O", 0.6538, 0.5767, 0.7053], ["O", 0.3409, 0.1748, 0.9645], ["O", 0.7007, 0.3958, 0.8148], ["Er", 0.8457, 0.833, 0.9353]]}, "structure_after_r2scan": {"lattice_angstrom": [[9.228, 5.328, 0.0], [-9.228, 5.328, 0.0], [0.0, 0.0, 47.84]], "sites_fractional": [["Si", 0.0006, 0.5027, 0.5734], ["Si", 0.1729, 0.8406, 0.5728], ["Si", 0.9989, 0.0011, 0.5747], ["Si", 0.1673, 0.3342, 0.5653], ["Si", 0.3305, 0.6676, 0.5742], ["Si", 0.3351, 0.1717, 0.5737], ["Si", 0.5047, 0.5009, 0.5739], ["Si", 0.6684, 0.8316, 0.5733], ["Si", 0.5023, 0.9991, 0.5742], ["Si", 0.6647, 0.332, 0.5733], ["Si", 0.8417, 0.6714, 0.5728], ["Si", 0.8342, 0.1659, 0.5736], ["C", 0.1665, 0.6684, 0.5601], ["C", 0.3388, 0.0063, 0.5601], ["C", 0.1664, 0.1666, 0.5598], ["C", 0.3361, 0.5019, 0.5606], ["C", 0.5002, 0.8318, 0.5604], ["C", 0.5005, 0.3351, 0.5599], ["C", 0.67, 0.6665, 0.5601], ["C", 0.8335, 0.0003, 0.5603], ["C", 0.6684, 0.1665, 0.5604], ["C", 0.8338, 0.4999, 0.56], ["C", 0.0048, 0.839, 0.5598], ["C", 0.0003, 0.335, 0.5599], ["Si", 0.1664, 0.6674, 0.5206], ["Si", 0.335, 0.0016, 0.5207], ["Si", 0.1663, 0.1655, 0.5197], ["Si", 0.3346, 0.5009, 0.5198], ["Si", 0.4999, 0.8335, 0.5209], ["Si", 0.5006, 0.3336, 0.5205], ["Si", 0.6675, 0.6663, 0.5206], ["Si", 0.8326, 0.9994, 0.5208], ["Si", 0.6664, 0.1658, 0.5208], ["Si", 0.8333, 0.5003, 0.5206], ["Si", 0.0005, 0.8344, 0.5206], ["Si", 0.9991, 0.3335, 0.5196], ["C", 0.1667, 0.5, 0.5072], ["C", 0.3333, 0.8333, 0.5072], ["C", 0.1667, 1.0, 0.5072], ["C", 0.3333, 0.3333, 0.5072], ["C", 0.5, 0.6667, 0.5072], ["C", 0.5, 0.1667, 0.5072], ["C", 0.6667, 0.5, 0.5072], ["C", 0.8333, 0.8333, 0.5072], ["C", 0.6667, 1.0, 0.5072], ["C", 0.8333, 0.3333, 0.5072], ["C", 0.0, 0.6667, 0.5072], ["C", 0.0, 0.1667, 0.5072], ["Si", 0.1667, 0.5, 0.4676], ["Si", 0.3333, 0.8333, 0.4676], ["Si", 0.1667, 1.0, 0.4676], ["Si", 0.3333, 0.3333, 0.4676], ["Si", 0.5, 0.6667, 0.4676], ["Si", 0.5, 0.1667, 0.4676], ["Si", 0.6667, 0.5, 0.4676], ["Si", 0.8333, 0.8333, 0.4676], ["Si", 0.6667, 1.0, 0.4676], ["Si", 0.8333, 0.3333, 0.4676], ["Si", 0.0, 0.6667, 0.4676], ["Si", 0.0, 0.1667, 0.4676], ["C", 0.1667, 0.6667, 0.4544], ["C", 0.3333, 0.0, 0.4544], ["C", 0.1667, 0.1667, 0.4544], ["C", 0.3333, 0.5, 0.4544], ["C", 0.5, 0.8333, 0.4544], ["C", 0.5, 0.3333, 0.4544], ["C", 0.6667, 0.6667, 0.4544], ["C", 0.8333, 0.0, 0.4544], ["C", 0.6667, 0.1667, 0.4544], ["C", 0.8333, 0.5, 0.4544], ["C", 0.0, 0.8333, 0.4544], ["C", 0.0, 0.3333, 0.4544], ["Si", 0.1667, 0.6667, 0.4149], ["Si", 0.3333, 0.0, 0.4149], ["Si", 0.1667, 0.1667, 0.4149], ["Si", 0.3333, 0.5, 0.4149], ["Si", 0.5, 0.8333, 0.4149], ["Si", 0.5, 0.3333, 0.4149], ["Si", 0.6667, 0.6667, 0.4149], ["Si", 0.8333, 0.0, 0.4149], ["Si", 0.6667, 0.1667, 0.4149], ["Si", 0.8333, 0.5, 0.4149], ["Si", 0.0, 0.8333, 0.4149], ["Si", 0.0, 0.3333, 0.4149], ["C", 1.0, 0.5, 0.4019], ["C", 0.1667, 0.8333, 0.4019], ["C", 0.0, 0.0, 0.4019], ["C", 0.1667, 0.3333, 0.4019], ["C", 0.3333, 0.6667, 0.4019], ["C", 0.3333, 0.1667, 0.4019], ["C", 0.5, 0.5, 0.4019], ["C", 0.6667, 0.8333, 0.4019], ["C", 0.5, 1.0, 0.4019], ["C", 0.6667, 0.3333, 0.4019], ["C", 0.8333, 0.6667, 0.4019], ["C", 0.8333, 0.1667, 0.4019], ["Si", 1.0, 0.5, 0.3623], ["Si", 0.1667, 0.8333, 0.3623], ["Si", 0.0, 0.0, 0.3623], ["Si", 0.1667, 0.3333, 0.3623], ["Si", 0.3333, 0.6667, 0.3623], ["Si", 0.3333, 0.1667, 0.3623], ["Si", 0.5, 0.5, 0.3623], ["Si", 0.6667, 0.8333, 0.3623], ["Si", 0.5, 1.0, 0.3623], ["Si", 0.6667, 0.3333, 0.3623], ["Si", 0.8333, 0.6667, 0.3623], ["Si", 0.8333, 0.1667, 0.3623], ["C", 0.1667, 0.6667, 0.3491], ["C", 0.3333, 0.0, 0.3491], ["C", 0.1667, 0.1667, 0.3491], ["C", 0.3333, 0.5, 0.3491], ["C", 0.5, 0.8333, 0.3491], ["C", 0.5, 0.3333, 0.3491], ["C", 0.6667, 0.6667, 0.3491], ["C", 0.8333, 0.0, 0.3491], ["C", 0.6667, 0.1667, 0.3491], ["C", 0.8333, 0.5, 0.3491], ["C", 0.0, 0.8333, 0.3491], ["C", 0.0, 0.3333, 0.3491], ["H", 0.1667, 0.6667, 0.3268], ["H", 0.3333, 0.0, 0.3268], ["H", 0.1667, 0.1667, 0.3268], ["H", 0.3333, 0.5, 0.3268], ["H", 0.5, 0.8333, 0.3268], ["H", 0.5, 0.3333, 0.3268], ["H", 0.6667, 0.6667, 0.3268], ["H", 0.8333, 0.0, 0.3268], ["H", 0.6667, 0.1667, 0.3268], ["H", 0.8333, 0.5, 0.3268], ["H", 0.0, 0.8333, 0.3268], ["H", 0.0, 0.3333, 0.3268], ["Si", 0.9999, 0.4963, 0.9999], ["Si", 0.1612, 0.8357, 0.0009], ["Si", 0.995, 0.9961, 0.0004], ["Si", 0.165, 0.325, 0.9996], ["Si", 0.3285, 0.66, 0.9998], ["Si", 0.3344, 0.1658, 0.9997], ["Si", 0.4967, 0.4974, 1.0], ["Si", 0.6645, 0.8329, 0.9991], ["Si", 0.4929, 0.9955, 0.9995], ["Si", 0.6687, 0.3353, 0.0001], ["Si", 0.8345, 0.666, 0.0006], ["Si", 0.8314, 0.1658, 0.9984], ["C", 0.165, 0.6662, 0.0124], ["C", 0.3317, 0.9995, 0.0134], ["C", 0.1653, 0.1616, 0.013], ["C", 0.3295, 0.4956, 0.0129], ["C", 0.4965, 0.8294, 0.0122], ["C", 0.5003, 0.3332, 0.013], ["C", 0.6652, 0.6659, 0.0122], ["C", 0.8296, 0.999, 0.0126], ["C", 0.6633, 0.1641, 0.0119], ["C", 0.8352, 0.4995, 0.0134], ["C", 0.9959, 0.8322, 0.0143], ["C", 0.9995, 0.3299, 0.0124], ["Si", 0.1664, 0.6664, 0.0523], ["Si", 0.3333, 0.0003, 0.0526], ["Si", 0.1664, 0.1656, 0.0525], ["Si", 0.3324, 0.4991, 0.0525], ["Si", 0.4994, 0.8325, 0.0522], ["Si", 0.5, 0.3332, 0.0525], ["Si", 0.6665, 0.6669, 0.0522], ["Si", 0.8324, 0.9998, 0.0523], ["Si", 0.6659, 0.166, 0.052], ["Si", 0.8339, 0.5, 0.0527], ["Si", 0.9992, 0.8332, 0.0531], ["Si", 0.9998, 0.3324, 0.0522], ["C", 0.1667, 0.5, 0.0657], ["C", 0.3333, 0.8333, 0.0657], ["C", 0.1667, 1.0, 0.0657], ["C", 0.3333, 0.3333, 0.0657], ["C", 0.5, 0.6667, 0.0657], ["C", 0.5, 0.1667, 0.0657], ["C", 0.6667, 0.5, 0.0657], ["C", 0.8333, 0.8333, 0.0657], ["C", 0.6667, 1.0, 0.0657], ["C", 0.8333, 0.3333, 0.0657], ["C", 0.0, 0.6667, 0.0657], ["C", 0.0, 0.1667, 0.0657], ["Si", 0.1667, 0.5, 0.1053], ["Si", 0.3333, 0.8333, 0.1053], ["Si", 0.1667, 1.0, 0.1053], ["Si", 0.3333, 0.3333, 0.1053], ["Si", 0.5, 0.6667, 0.1053], ["Si", 0.5, 0.1667, 0.1053], ["Si", 0.6667, 0.5, 0.1053], ["Si", 0.8333, 0.8333, 0.1053], ["Si", 0.6667, 1.0, 0.1053], ["Si", 0.8333, 0.3333, 0.1053], ["Si", 0.0, 0.6667, 0.1053], ["Si", 0.0, 0.1667, 0.1053], ["C", 0.1667, 0.6667, 0.1184], ["C", 0.3333, 0.0, 0.1184], ["C", 0.1667, 0.1667, 0.1184], ["C", 0.3333, 0.5, 0.1184], ["C", 0.5, 0.8333, 0.1184], ["C", 0.5, 0.3333, 0.1184], ["C", 0.6667, 0.6667, 0.1184], ["C", 0.8333, 0.0, 0.1184], ["C", 0.6667, 0.1667, 0.1184], ["C", 0.8333, 0.5, 0.1184], ["C", 0.0, 0.8333, 0.1184], ["C", 0.0, 0.3333, 0.1184], ["Si", 0.1667, 0.6667, 0.1579], ["Si", 0.3333, 0.0, 0.1579], ["Si", 0.1667, 0.1667, 0.1579], ["Si", 0.3333, 0.5, 0.1579], ["Si", 0.5, 0.8333, 0.1579], ["Si", 0.5, 0.3333, 0.1579], ["Si", 0.6667, 0.6667, 0.1579], ["Si", 0.8333, 0.0, 0.1579], ["Si", 0.6667, 0.1667, 0.1579], ["Si", 0.8333, 0.5, 0.1579], ["Si", 0.0, 0.8333, 0.1579], ["Si", 0.0, 0.3333, 0.1579], ["C", 1.0, 0.5, 0.1709], ["C", 0.1667, 0.8333, 0.1709], ["C", 0.0, 0.0, 0.1709], ["C", 0.1667, 0.3333, 0.1709], ["C", 0.3333, 0.6667, 0.1709], ["C", 0.3333, 0.1667, 0.1709], ["C", 0.5, 0.5, 0.1709], ["C", 0.6667, 0.8333, 0.1709], ["C", 0.5, 1.0, 0.1709], ["C", 0.6667, 0.3333, 0.1709], ["C", 0.8333, 0.6667, 0.1709], ["C", 0.8333, 0.1667, 0.1709], ["Si", 1.0, 0.5, 0.2105], ["Si", 0.1667, 0.8333, 0.2105], ["Si", 0.0, 0.0, 0.2105], ["Si", 0.1667, 0.3333, 0.2105], ["Si", 0.3333, 0.6667, 0.2105], ["Si", 0.3333, 0.1667, 0.2105], ["Si", 0.5, 0.5, 0.2105], ["Si", 0.6667, 0.8333, 0.2105], ["Si", 0.5, 1.0, 0.2105], ["Si", 0.6667, 0.3333, 0.2105], ["Si", 0.8333, 0.6667, 0.2105], ["Si", 0.8333, 0.1667, 0.2105], ["C", 0.1667, 0.6667, 0.2237], ["C", 0.3333, 0.0, 0.2237], ["C", 0.1667, 0.1667, 0.2237], ["C", 0.3333, 0.5, 0.2237], ["C", 0.5, 0.8333, 0.2237], ["C", 0.5, 0.3333, 0.2237], ["C", 0.6667, 0.6667, 0.2237], ["C", 0.8333, 0.0, 0.2237], ["C", 0.6667, 0.1667, 0.2237], ["C", 0.8333, 0.5, 0.2237], ["C", 0.0, 0.8333, 0.2237], ["C", 0.0, 0.3333, 0.2237], ["H", 0.1667, 0.6667, 0.2461], ["H", 0.3333, 0.0, 0.2461], ["H", 0.1667, 0.1667, 0.2461], ["H", 0.3333, 0.5, 0.2461], ["H", 0.5, 0.8333, 0.2461], ["H", 0.5, 0.3333, 0.2461], ["H", 0.6667, 0.6667, 0.2461], ["H", 0.8333, 0.0, 0.2461], ["H", 0.6667, 0.1667, 0.2461], ["H", 0.8333, 0.5, 0.2461], ["H", 0.0, 0.8333, 0.2461], ["H", 0.0, 0.3333, 0.2461], ["O", 0.9847, 0.9887, 0.9662], ["O", 0.225, 0.4722, 0.8545], ["Er", 0.2719, 0.8604, 0.8134], ["O", 0.4575, 0.9226, 0.6677], ["O", 0.4133, 0.5697, 0.6629], ["O", 0.4465, 0.8142, 0.9132], ["Y", 0.7181, 0.9466, 0.7664], ["O", 0.4673, 0.3522, 0.853], ["Y", 0.2756, 0.6613, 0.8809], ["O", 0.0931, 0.5886, 0.6767], ["O", 0.323, 0.6586, 0.6078], ["O", 0.1135, 0.6103, 0.914], ["O", 0.4415, 0.0626, 0.7159], ["Y", 0.8633, 0.5587, 0.6984], ["O", 0.2472, 0.8666, 0.7646], ["O", 0.1187, 0.2762, 0.6575], ["O", 0.4998, 0.9879, 0.6085], ["Y", 0.053, 0.6885, 0.6362], ["O", 0.9324, 0.9459, 0.7671], ["O", 0.9379, 0.3584, 0.8011], ["O", 0.1548, 0.8482, 0.9674], ["O", 0.0815, 0.3812, 0.736], ["O", 0.6826, 0.3545, 0.966], ["Y", 0.307, 0.6772, 0.7609], ["Er", 0.9276, 0.5577, 0.8122], ["O", 0.0714, 0.2337, 0.9054], ["O", 0.3221, 0.5049, 0.909], ["O", 0.7419, 0.3317, 0.7147], ["O", 0.0407, 0.8934, 0.9123], ["O", 0.1768, 0.8856, 0.6612], ["Y", 0.457, 0.2949, 0.8085], ["O", 0.7875, 0.1701, 0.6631], ["Y", 0.6914, 0.3857, 0.8663], ["Er", 0.2753, 0.7968, 0.9416], ["Y", 0.72, 0.1759, 0.8155], ["O", 0.4762, 0.9769, 0.9648], ["O", 0.8447, 0.6696, 0.9664], ["Y", 0.4956, 0.7983, 0.6355], ["O", 0.001, 0.0162, 0.6082], ["Er", 0.1595, 0.1134, 0.9366], ["Y", 0.6372, 0.0699, 0.6968], ["O", 0.1952, 0.2271, 0.803], ["O", 0.3406, 0.673, 0.7152], ["O", 0.4894, 0.8599, 0.7791], ["Y", 0.8812, 0.3603, 0.7529], ["O", 0.6594, 0.9077, 0.7218], ["Y", 0.3611, 0.0389, 0.6372], ["Y", 0.8898, 0.1018, 0.8763], ["Y", 0.1658, 0.4251, 0.8118], ["O", 0.8613, 0.683, 0.6067], ["Y", 0.0185, 0.8002, 0.7587], ["O", 0.6556, 0.3236, 0.6071], ["O", 0.0148, 0.0158, 0.856], ["O", 0.768, 0.2125, 0.8604], ["Er", 0.8131, 0.3368, 0.634], ["O", 0.703, 0.1454, 0.7657], ["O", 0.8483, 0.1808, 0.6077], ["O", 0.6611, 0.8361, 0.9635], ["O", 0.3257, 0.1832, 0.6077], ["Er", 0.5608, 0.6944, 0.6984], ["O", 0.4236, 0.2517, 0.76], ["O", 0.1657, 0.3078, 0.9652], ["O", 0.8857, 0.597, 0.8572], ["O", 0.8256, 0.1643, 0.9642], ["O", 0.9939, 0.4951, 0.6077], ["Y", 0.2406, 0.3059, 0.7532], ["O", 0.9016, 0.5682, 0.7673], ["Er", 0.1938, 0.4596, 0.6917], ["O", 0.0503, 0.827, 0.8122], ["O", 0.8084, 0.0279, 0.8122], ["Er", 0.8595, 0.5214, 0.9378], ["Er", 0.461, 0.0609, 0.7606], ["O", 0.1748, 0.6337, 0.8033], ["Y", 0.9132, 0.0812, 0.6422], ["O", 0.3449, 0.2293, 0.9098], ["Er", 0.0046, 0.017, 0.8102], ["Y", 0.6573, 0.0242, 0.937], ["Y", 0.0379, 0.8246, 0.8684], ["Er", 0.5, 0.6523, 0.9349], ["O", 0.0365, 0.7573, 0.7166], ["O", 0.6706, 0.6056, 0.9213], ["O", 0.7007, 0.3554, 0.9113], ["Y", 0.336, 0.3486, 0.6411], ["O", 0.4364, 0.2467, 0.6642], ["O", 0.6968, 0.816, 0.6622], ["O", 0.6706, 0.8211, 0.6074], ["O", 0.4881, 0.4955, 0.9658], ["O", 0.3204, 0.6482, 0.9644], ["Er", 0.1192, 0.4171, 0.9344], ["Y", 0.4978, 0.3108, 0.7084], ["O", 0.8245, 0.5415, 0.654], ["O", 0.3294, 0.4993, 0.7778], ["Y", 0.2519, 0.8234, 0.697], ["O", 0.0024, 0.4895, 0.9652], ["O", 0.3304, 0.3733, 0.7128], ["Y", 0.6942, 0.641, 0.6359], ["O", 0.1894, 0.8536, 0.6064], ["O", 0.2358, 0.818, 0.8582], ["O", 0.4543, 0.0899, 0.8083], ["O", 0.5046, 0.5027, 0.6084], ["Er", 0.5217, 0.3502, 0.9375], ["O", 0.7729, 0.9551, 0.9092], ["Er", 0.2892, 0.3347, 0.8788], ["O", 0.6547, 0.556, 0.703], ["O", 0.3431, 0.1743, 0.9653], ["O", 0.6946, 0.3788, 0.8173], ["Er", 0.8427, 0.8261, 0.9355]]}, "definitions": "The barrier for holes is the channel's valence edge less the insulator's, and that for electrons is the insulator's conduction edge less the channel's. By our own rule, the glass's valence edge passes over one filled level for every 20 anions, which in oxides usually puts it 0.2 to 0.7 eV under the highest, and with nitrogen can put it further. Its conduction edge passes over up to as many empty levels that are spread over fewer than ten atoms.", "run_times": ["r²SCAN and HSE06 on the channel's crystal in our DFT code (8 atoms): 8 s on 16 vCPUs (Intel Xeon).", "melt, quench and vibrations of the glass with PET-MAD, 6 runs (100 atoms): 2,174 to 2,250 s each on 4 vCPUs (AMD EPYC).", "r²SCAN relaxation of the glass in our DFT code, 6 runs (100 atoms): 109 to 441 s each on 16 vCPUs (AMD EPYC, Intel Xeon).", "levels of the glass in our DFT code, once with HSE06 and twice with dielectric-dependent PBE0, 6 runs (100 atoms): 219 to 550 s each on 16 vCPUs (AMD EPYC, Intel Xeon).", "melt and quench of the insulator on the channel with PET-MAD, 10 runs (275 atoms): 1,097 to 1,901 s each on 16 vCPUs (AMD EPYC).", "r²SCAN relaxation of the stack in our DFT code, 10 runs (371 atoms): 207 to 503 s each on 16 vCPUs (AMD EPYC, Intel Xeon)."]}